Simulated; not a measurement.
{"formula": "La3PtIn11", "space_group": "P4/mmm", "property": "relaxed structure and formation energy", "method": {"name": "r²SCAN", "program": "dft", "known_error": "On alloys and other crystals with few anions or none in our tests, it missed measured formation enthalpies by 0.05 eV per atom and volumes by 1.5% on average. Its competing phases and elements may have used any of our builds. Put on one zero, their energies agreed within 0.13 meV per atom in nine of ten, but about one magnetic run in fifty ended in another state."}, "notes": ["A learned potential took the relaxation's first steps, and DFT finished it. No distortion of lower symmetry was looked for, except any that an order of spins or orbitals brings, so the crystal may be unstable against one.", "The values with spin–orbit coupling rest on a further run, with no atom moved. All the others leave it out.", "The hull is built from a list of measured and predicted phases of these elements, in the same method. Most of those were relaxed by a learned potential and then loosely by DFT, which in a few left the potential's cell as it was.", "In our tests the cohesive energies of 22 transition metals missed by 0.4 eV per atom on average, and a compound carries its elements' errors in proportion.", "The states at the Fermi level are averaged over about 0.1 eV.", "A label such as La1 counts that element's sites, in the structure's order.", "The formation energy is relative to double hcp La, fcc Pt and tetragonal In.", "Our list of phases has no other structure of this formula, so none was compared."], "structure": {"cell": {"a": 4.766, "c": 17.108}, "sites": [["La", "1a", 0, 0, 0], ["La", "2g", 0, 0, 0.2782], ["Pt", "1b", 0, 0, 0.5], ["In", "1c", 0.5, 0.5, 0], ["In", "2h", 0.5, 0.5, 0.2798], ["In", "4i", 0, 0.5, 0.1382], ["In", "4i", 0, 0.5, 0.4126]], "relaxed_in": "r²SCAN", "before_relaxation": {"source": "a guess, made by putting other elements into another crystal's structure, and relaxing or resizing it with learned potentials", "space_group": "P4/mmm", "cell": {"a": 4.743, "c": 17.041}, "sites": [["La", "1a", 0, 0, 0], ["La", "2g", 0, 0, 0.2773], ["Pt", "1b", 0, 0, 0.5], ["In", "1c", 0.5, 0.5, 0], ["In", "2h", 0.5, 0.5, 0.2792], ["In", "4i", 0, 0.5, 0.1382], ["In", "4i", 0, 0.5, 0.4114]]}}, "values": {"formation_energy_eV_per_atom": -0.603, "energy_above_hull_meV_per_atom": 2, "cohesive_energy_eV_per_atom": 3.53, "band_gap_eV": 0.0, "states_at_fermi_level_per_eV_per_atom": 0.43, "unenhanced_sommerfeld_coefficient_mJ_per_K2_per_mol_of_atoms": 1.0, "density_g_per_cm3": 8.01, "volume_Å3_per_atom": 25.9, "magnetic_order": "none", "formation_energy_with_spin_orbit_eV_per_atom": -0.603, "band_gap_with_spin_orbit_eV": 0.0, "states_at_fermi_level_with_spin_orbit_per_eV_per_atom": 0.42, "dimensions_of_bonding": 3, "is_polar": false, "nearest_neighbours_Å": {"Pt–In": 2.81, "In–In": 2.99, "La–In": 3.31}, "neighbours": {"La1 and La2": "12 In at 3.31 to 3.38 Å", "Pt": "8 In at 2.81 Å [cube]", "In1 and In2": "8 In at 3.29 to 3.40 Å and 4 La at 3.37 Å [cuboctahedron]", "In3": "4 La (2 at 3.36 and 2 at 3.38 Å) and 8 In (2 at 3.36, 4 at 3.37 and 2 at 3.40 Å) [cuboctahedron]", "In4": "2 Pt at 2.81 Å, 7 In (1 at 2.99, 2 at 3.29 and 4 at 3.37 Å) and 2 La at 3.31 Å"}, "shortest_distances_of_other_pairs_Å": {"La–Pt": 3.8}, "lowest_mixture_of_other_formulas": [{"formula": "LaIn3", "space_group": "P6_3/mmc", "share_of_atoms": 0.667, "formation_energy_eV_per_atom": -0.598, "structure_is_by_analogy": true}, {"formula": "LaPt2In7", "space_group": "I4/mmm", "share_of_atoms": 0.333, "formation_energy_eV_per_atom": -0.617, "structure_is_by_analogy": true}], "energy_above_that_mixture_meV_per_atom": 2}, "notes_on_the_results": {"notes": ["The relaxed crystal is itself among the listed phases, one built by analogy with a form of Ce₃PtIn₁₁.", "No lower state came from starting with parallel or opposed spins."]}, "run_times": {"relaxation_and_ground_state": ["The learned potential PET-MAD, first guess at the structure, which DFT may not use (15 atoms): 9 s on 4 vCPUs (Intel Xeon).", "r²SCAN single point, 8 runs (15 atoms): from 16 s (98 k-points, light settings) to 36 s (98 k-points, spin-polarised, light settings) on 4 vCPUs (AMD EPYC), summing to 3.3 min.", "r²SCAN single point, 5 runs (30 atoms, spin-polarised, light settings): from 17 s to 24 s (both of those: 50 k-points) on 16 vCPUs (AMD EPYC), summing to 97 s.", "r²SCAN relaxation, 2 runs (15 atoms): 11 s (128 k-points, 5 steps) and 17 s (256 k-points, 4 steps) on 16 vCPUs (AMD EPYC).", "r²SCAN single point with band energies (15 atoms, 128 k-points, bands at 85 k-points): 18 s on 16 vCPUs (AMD EPYC).", "r²SCAN single point with density of states (15 atoms, 50 k-points, 400-point k-mesh for the density of states): 12 s on 16 vCPUs (AMD EPYC).", "r²SCAN+SOC single point with density of states (15 atoms, 50 k-points, 400-point k-mesh for the density of states): 37 s on 16 vCPUs (AMD EPYC).", "Together these used 65 vCPU-minutes."]}}